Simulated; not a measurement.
{"formula": "CeCuAsH", "space_group": "P-3m1", "property": "band gap", "method": {"name": "HSE06, without phonons or spin–orbit coupling", "program": "dft", "known_error": "We have no test on such magnets, and in our tests on 44 magnetic insulators of 3d metals HSE06 missed the measured gap by 0.7 eV on average."}, "notes": ["The least direct gap is taken within one spin.", "The remaining notes are on the crystal's structure and ground state.", "r²SCAN leaves the 4f electron of trivalent Ce at the Fermi level, which can make an insulator a metal. A partly filled 4f shell has several states in r²SCAN, and a calculation can end in one that is up to 0.1 eV per atom above the lowest.", "r²SCAN can give a metal moments that are too large, or that the real one lacks, and can choose the wrong order."], "caution": "Some of these results are doubtful; see the notes after them.", "structure": {"cell": {"a": 4.135, "c": 8.821}, "sites": [["Ce", "1a", 0, 0, 0], ["Ce", "1b", 0, 0, 0.5], ["Cu", "2d", "1/3", "2/3", 0.2347], ["As", "2d", "1/3", "2/3", 0.7134], ["H", "2d", "1/3", "2/3", 0.0485]], "relaxed_in": "r²SCAN", "starting_structure": "a calculated one, made by putting other elements into a structure from the Materials Project or the Crystallography Open Database and relaxing it with the learned potential PET-OMat"}, "values": {"band_gap_eV": 0.06, "gap_type": "between opposite spins", "valence_top_at": "Γ", "conduction_bottom_at": "M", "least_direct_gap_eV": 0.36, "least_direct_gap_at": "M"}, "ground_state": {"method": "r²SCAN", "program": "dft", "energy_above_hull_meV_per_atom": 0, "band_gap_eV": 0.0, "magnetic_order": "ferromagnetic", "kind_of_order_is_decided_in_this_method": false}, "notes_on_the_results": {"notes": ["The valence top is in the minority spin, and the conduction bottom in the other.", "HSE06's state is the lower of two that were found with the d or f orbitals filled differently, by 131 meV per atom.", "The remaining notes are on the crystal's structure and ground state.", "The magnetic order is undecided, since the lowest states are too close to rank with confidence.", "The magnetic order is in doubt, since the runs that ranked the orders may have filled the orbitals differently.", "The ground state's bands, in r²SCAN, touch or overlap only slightly, and that functional can close a real gap."]}, "run_times": {"this_property": ["HSE06 single point with band energies, 4 runs (8 atoms, 144 k-points, spin-polarised): from 6.2 min (bands at 9 k-points) to 7.5 min (bands at 7 k-points) on 16 vCPUs, summing to 27 min.", "PBEsol+U single point, 2 runs (8 atoms, 36 k-points, spin-polarised): 10 to 11 s each on 4 vCPUs (Intel Xeon).", "PBEsol+U search for the lowest filling of the orbitals (8 atoms, 36 k-points, spin-polarised, light settings): 53 s on 4 vCPUs (Intel Xeon).", "Together these used 7.3 vCPU-hours."]}}